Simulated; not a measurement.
{"formula": "FeB4O7", "space_group": "P2_1/m", "property": "vacancy", "of": {"defect": "Fe vacancy", "charge": 0}, "method": {"name": "r²SCAN+U (U = 2.5 eV on Fe) supercell, relaxed in a fixed cell", "program": "dft", "known_error": ""}, "notes": ["It is in an antiferromagnetic supercell of 144 atoms that repeats every 10.9 Å.", "With a U, the energy of elemental Fe has a shift that is fitted to measured formation enthalpies.", "In the compound the chemical potential of Fe is at most its element's, and wherever it is lower, the vacancy costs less by as much.", "Only the neutral defect was calculated, though in a crystal with a gap a charged one may cost less.", "The remaining notes are on the crystal's structure and ground state.", "In our tests on oxides, the gap in r²SCAN with a U missed measured ones by 0.5 eV on average, and was about as often too wide as too narrow.", "r²SCAN+U can choose the wrong magnetic order, or give one to a crystal that really has none.", "With a U, an order of the d orbitals can distort a crystal far more than it really does."], "values": {"formation_energy_with_its_atom_put_in_its_element_eV": 3.4, "element_as": "Fe's fitted energy", "change_of_net_moment_muB": null}, "structure": {"cell": {"a": 6.322, "b": 5.188, "c": 6.362, "beta": 117.66}, "sites": [["Fe", "2e", 0.2276, 0.25, 0.2258], ["B", "2e", 0.6847, 0.25, 0.9213], ["B", "2e", 0.9188, 0.25, 0.6817], ["B", "4f", 0.296, 0.5002, 0.7056], ["O", "2e", 0.1922, 0.25, 0.756], ["O", "2e", 0.7569, 0.25, 0.1924], ["O", "2e", 0.913, 0.25, 0.9104], ["O", "4f", 0.1913, 0.5228, 0.452], ["O", "4f", 0.4488, 0.5233, 0.1874]], "relaxed_in": "r²SCAN+U (U = 2.5 eV on Fe)", "starting_structure": "a calculated one from the Materials Project"}, "ground_state": {"method": "r²SCAN+U", "program": "dft", "energy_above_hull_meV_per_atom": 7, "magnetic_order": "antiferromagnetic"}, "notes_on_the_results": {"notes": ["Relaxing moves the nearest atoms: 5 O by 0.03 Å outwards.", "It has a net moment of 4.76 μB. This cell's electrons don't divide between the spins in whole numbers, as a lone defect's would, so its moment is unsure. The crystal's gap in r²SCAN+U is 3.19 eV, and the vacancy leaves 4.0 empty states in it, about 1.8 eV above the valence band, and 10.0 empty states in it, about 2.7 eV above the valence band (from 2.4 to 2.9 eV in this cell), and 2.0 holes in the valence band or near it. Further empty levels lie down to about 0.3 eV under the conduction band. Electrons or holes crowd the band of so small a cell, and an estimate of that, 0.07 eV, has been taken off the energy.", "If Fe's charge in the crystal is +2, as was assumed, its vacancy leaves two holes. A U can hold them on single atoms, so relaxations were started with them on chosen atoms, and with none chosen. In the lowest, they go partly to 1 Fe at 3.9 Å and 1 Fe at 5.2 Å from the empty site. The moment within those atoms' spheres is 3.7 to 3.8 μB, against 3.5 in the crystal. Of the three starts, two ended in that state. The start on 1 Fe at 3.9 Å and 1 Fe at 5.2 Å ended with them partly on 1 Fe at 3.9 Å and 1 Fe at 5.2 Å, 0.03 eV higher. No start put a lone hole on a single anion. Other placements may be lower.", "The vacancy is set against the supercell relaxed without it, which lies 0.03 eV above the undistorted crystal. A learned potential (PET-OMat) gave DFT its first guess, and found no other low minimum by pushing the atoms around this vacancy. Four further starting structures for DFT had a new bond between two of the vacancy's anions, or one anion moved into the empty site. Those gave no clearly lower form.", "The remaining notes are on the crystal's structure and ground state.", "The crystal's structure is within 0.1 Å of space group Cmcm.", "The crystal's relaxation began in space group Cmcm with 24 atoms in the primitive cell, and didn't keep that symmetry."]}, "run_times": {"this_property": ["Choice of a supercell: 2 s on 16 vCPUs (AMD EPYC).", "The learned potential PET-OMat, relaxations of a supercell with a vacancy (143 atoms, 1 defect position): 1.7 min on 16 vCPUs (AMD EPYC).", "r²SCAN+U relaxation in a fixed cell, 17 runs (8 k-points, spin-polarised): from 5.5 min (144 atoms, 6 steps) to 51 min (143 atoms, 37 steps) on 16 vCPUs, summing to 7.1 h.", "r²SCAN+U single point, 4 runs (spin-polarised): from 30 s (48 atoms, 24 k-points) to 93 min (144 atoms, 3×3×3 k-mesh) on 16 vCPUs (Intel Xeon), summing to 1.7 h.", "Together these used 141 vCPU-hours.", "Its runs, timed or not, include those on the perfect crystal, but not any shared ones behind its element's energy."]}}